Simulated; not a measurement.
{"formula": "Ti3O3N2", "space_group": "Cm", "property": "point defect", "of": {"defect": "Gd on Ti's site", "site": ["Ti", "2a", 0.0652, 0, 0.6951]}, "method": {"name": "HSE06 supercell at one k-point, with the atoms held where r²SCAN left them after a search in PBEsol, and corrected for its size, with the 4f electrons of Gd held in the core, as many as Gd³⁺ has", "program": "VASP 6.6.1, with our DFT code for the band gap and the permittivities, and pydefect 0.10.1 for the correction", "known_error": "This sort of defect wasn't checked systematically, but donors' levels deeper than 0.1 eV were 0.3 eV from measured ones on average, and anion vacancies' 0.5 eV; any level at which the 4f shell of Gd gains or loses an electron is missing, and so is any charge that needs one."}, "notes": ["VASP then ran HSE06 on six of the defect's structures and on the perfect cell, with the atoms held. Those are the states that were stable in r²SCAN or might become so, and the hybrid hasn't tested any other charge. The valence-band top is the perfect cell's highest level, moved by r²SCAN's step from its k-point to the true top, and the gap of 3.0 eV is HSE06's by our DFT code.", "The 4f electrons of Gd are held in the core, so any band edge, level or trapping that they would bring is left out.", "This Gd has no valence electron left to give once the defect's charge is −1, so at +3 the further holes are on the host's atoms. Only the nearest neighbours are listed, so longer bonds may be left out.", "In such a compound of Ti, HSE06's gap may be too wide as well as too narrow, and the levels' depths err with it.", "The remaining notes are on the crystal's structure and ground state.", "The gap in r²SCAN is typically 20 to 30% too narrow, by our tests."], "caution": "Some of these results are doubtful; see the notes after them.", "values": {"host_band_gap_eV": 2.98, "stable_charges": [3, -1], "transition_levels": [{"charges": "+3/-1", "above_valence_band_eV": 1.44, "below_conduction_band_eV": 1.53}]}, "structure": {"cell": {"a": 9.812, "b": 3.777, "c": 9.899, "beta": 90.57}, "sites": [["Ti", "2a", 0, 0, 0], ["Ti", "2a", 0.0079, 0, 0.3932], ["Ti", "2a", 0.0652, 0, 0.6951], ["Ti", "2a", 0.675, 0, 0.1936], ["Ti", "2a", 0.7204, 0, 0.4966], ["Ti", "2a", 0.73, 0, 0.8882], ["O", "2a", 0.1121, 0, 0.1842], ["O", "2a", 0.5503, 0, 0.0184], ["O", "2a", 0.6155, 0, 0.6898], ["O", "2a", 0.8186, 0, 0.3256], ["O", "2a", 0.909, 0, 0.8215], ["O", "2a", 0.9099, 0, 0.559], ["N", "2a", 0.1694, 0, 0.8663], ["N", "2a", 0.1708, 0, 0.5209], ["N", "2a", 0.5591, 0, 0.3649], ["N", "2a", 0.8192, 0, 0.0599]], "relaxed_in": "r²SCAN", "starting_structure": "a calculated one from the Alexandria database"}, "ground_state": {"method": "r²SCAN", "program": "our DFT code", "energy_above_hull_meV_per_atom": 36, "magnetic_order": "none"}, "notes_on_the_results": {"notes": ["Charges from +3 to −1 were calculated, in a supercell of 80 atoms whose images lie 9.8 Å apart. There, at one mean-value k-point, away from Γ, VASP relaxed 18 defect structures with PBEsol, and then, with r²SCAN, the best at each charge that the defect held. A relaxation stops, often at its first step in the second functional, once it is predicted to gain under 4 meV more in the first or 8 meV in the second, and that gain is counted. One that runs out of steps may have up to 50 meV left. The size correction (after Kumagai and Oba) uses a static permittivity of 26 to 57 by axis. Of three sites it is on the one that is lowest at a charge of −1, by 0.04 and 0.34 eV in PBEsol. Its other charges were started only there, and on another site its levels may differ. Of the six sites that Ti has, only three were calculated.", "As the Fermi level rises through the gap, the defect's charge goes from +3 to −1. (+3/−1) lies 1.44 eV above the valence-band top and 1.53 eV below the conduction-band bottom. It takes more than one electron at once (negative U), and there the charge +2 lies 0.20 eV higher, +1 lies 0.47 eV higher and 0 lies 0.65 eV higher.", "Counting from the valence-band top, the study from r²SCAN's energies, in the same gap, has (+3/−1) at 1.26 eV.", "At a charge of −1, it has 4 O at 2.13 to 2.17 Å and 2 N at 2.28 Å, where Ti had 4 O at 1.95 to 2.02 Å and 2 N at 1.97 to 2.02 Å. At a charge of +3, it has 4 O at 2.11 to 2.20 Å and 2 N at 2.29 to 2.59 Å, where Ti had 4 O at 1.95 to 2.02 Å and 2 N at 1.97 to 2.02 Å, and one N atom has moved 1.4 Å towards the defect's site, and two N have formed a bond of 1.22 Å.", "At a charge of +3, HSE06 leaves a force of 0.8 eV/Å, net of any in the perfect cell, on an atom, so that state might gain up to some tenths of an eV by relaxing.", "The remaining notes are on the crystal's structure and ground state.", "Another structure of this formula, one from the Materials Project in space group Cm too but with its atoms arranged differently, lies 26 meV per atom below the crystal."]}, "run_times": {"this_property": ["Our DFT code, r²SCAN single point (16 atoms, 48 k-points): 12 s on 4 vCPUs (AMD EPYC).", "Our DFT code, HSE06 single point with band energies (16 atoms, 60 k-points, bands at 4 k-points): 2.1 min on 16 vCPUs (AMD EPYC).", "Our DFT code, r²SCAN single point with band energies (16 atoms, 108 k-points, bands at 4 k-points): 21 s on 4 vCPUs (AMD EPYC).", "Our DFT code, r²SCAN DFPT Γ-point phonons, permittivity and Born charges with their ground state (16 atoms, 80 k-points, further k-points of its own for the field's response): 61 s on 16 vCPUs (AMD EPYC).", "pydefect, finite-size charge corrections, 30 runs: 2 to 5 s each on 4 vCPUs, summing to 74 s.", "Its runs, timed or not, include those on the perfect crystal, and the semilocal search for the defect's structures."]}}